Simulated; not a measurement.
{"formula": "Rb3PdH5", "space_group": "P4/mbm", "property": "lattice thermal conductivity", "of": {"temperature_K": 300}, "method": {"name": "the phonons' Boltzmann equation with three-phonon, four-phonon and isotope scattering, and wave-like tunnelling between branches, on forces from r²SCAN", "program": "The DFT code, phono3py 4.13 and FourPhonon 1.3, with our own scripts for the force constants", "known_error": "In our tests near 300 K, some in PBEsol, crystals that were too anharmonic for this method or had imaginary modes came out at 0.3 to 4 times the measured value."}, "notes": ["An element's sites are numbered in the order in which the structure lists them.", "Wavevectors q are in the reciprocal axes of the conventional cell.", "The remaining notes are on the crystal's structure and ground state.", "The gap in r²SCAN is typically 20 to 30% too narrow, by our tests."], "caution": "Some of these results are doubtful; see the notes after them.", "values": {"conductivity_W_per_m_K": null}, "structure": {"cell": {"a": 7.727, "c": 6.024}, "sites": [["Rb", "2a", 0, 0, 0], ["Rb", "4h", 0.1841, 0.6841, 0.5], ["Pd", "2d", 0, 0.5, 0], ["H", "2b", 0, 0, 0.5], ["H", "8k", 0.3922, 0.8922, 0.1911]], "relaxed_in": "r²SCAN", "starting_structure": "a measured one, of the deuterated compound, from the Crystallography Open Database"}, "ground_state": {"method": "r²SCAN", "program": "dft", "energy_above_hull_meV_per_atom": 0, "magnetic_order": "none"}, "notes_on_the_results": {"notes": ["The conductivity isn't settled, since at 300 K the calculated widths of its phonons are on average 27.8% of their frequencies, counting none as over 100%, and we trust this perturbation theory only up to 8%. Without four-phonon scattering, whose calculated rates are unsure once they are so high, the mean width would be 8.4%. The fitted force constants give no imaginary phonon.", "The solution itself came to 0.68 W/(m K), as a mean over directions. That and the figures below may be far off, and count as no values. In our tests, crystals that were too anharmonic mostly came out at 0.4 to 0.9 times their measured conductivities, but CuI at 4 times. The force constants were fitted to the forces in 66 randomly displaced supercells, with Born charges found by perturbation theory with r²SCAN.", "By direction, the solution came to 0.57 W/(m K) in the plane of a and b, and 0.88 along c.", "The heat capacity is 1.36 MJ/(m³ K). In displacements as large as classical thermal motion's, the cubic forces are 25% of the harmonic ones. The strongest bonds set that figure, which says little of a loosely held atom. Over all the modes, most of which carry little heat, the phonons' widths are on average 27.8% of their frequencies, and would be 8.4% without four-phonon scattering. Four-phonon collisions make 34% of the scattering of those that carry the heat.", "Half of the heat is carried by phonons below 37 cm⁻¹, and nine tenths below 101, in a spectrum that reaches 1891 and whose widest gap runs from 779 to 1520. Half is carried by free paths of over 1.8 nm, in modes that hold 2.3% of the heat capacity. Half is carried by phonons that are faster than 1.3 km/s, and half by those that live longer than 2.1 ps. These medians follow whichever modes still carry the heat, so more scattering can raise them.", "By frequency, in steps of 50 cm⁻¹ from zero, the shares of the heat are 58, 32, 4, 0, 0, 0, 0, 0, 0 and 1%, with 5% above 500. By branch, counted from the lowest at each wavevector, the first 6 carry 9, 15, 26, 2, 2 and 1%, and the other 48 together 45%.", "These are the 8 modes with the largest shares of the heat on this mesh of 441 wavevectors, each with its number of equivalent wavevectors, its frequency, speed and lifetime, and their joint share: branch 3 at q = (0, 0, 1/9), ×2, 19 cm⁻¹, 3.1 km/s, 16 ps, 7.0%; branch 2 at q = (1/7, 0, 0), ×4, 12 cm⁻¹, 1.9 km/s, 16 ps, 5.6%; branch 3 at q = (1/7, 0, 0), ×4, 16 cm⁻¹, 2.6 km/s, 8.7 ps, 5.5%; branch 3 at q = (1/7, 0, 1/9), ×8, 24 cm⁻¹, 2.7 km/s, 4.3 ps, 5.2%; branch 3 at q = (1/7, 1/7, 0), ×4, 25 cm⁻¹, 2.8 km/s, 5.2 ps, 3.2%; branch 2 at q = (1/7, 0, 1/9), ×8, 14 cm⁻¹, 1.6 km/s, 4.3 ps, 1.9%; branch 3 at q = (1/7, 1/7, 1/9), ×8, 29 cm⁻¹, 2.5 km/s, 1.9 ps, 1.8%; branch 1 at q = (1/7, 0, 1/9), ×8, 14 cm⁻¹, 1.5 km/s, 4.4 ps, 1.7%. The modes nearest Γ also stand for the longer waves that the mesh misses, so their shares, and those of the lowest frequencies, depend on the mesh. The four-phonon rates are sampled at random, so the lifetime and share of a mode that is scattered mostly that way can be far off.", "It would be 26% higher without four-phonon scattering, the same with one isotope of each element, and the same by relaxation times. Tunnelling between modes gives 71% of it, or 0.48 W/(m K), which is left out of the shares of the heat above. Our own correction for the longest sound waves, which phono3py's mesh samples poorly, gives 4% of the conductivity. In grains of 100 nm, whose walls scatter every phonon, it is 0.66 W/(m K), or 97% as much. That includes 0.48 W/(m K) of tunnelling, which was calculated again with the walls' scattering added to the modes' widths. Of the heat in those grains, tunnelling aside, half is carried below 45 cm⁻¹ and nine tenths below 102, and the lowest three branches carry 45%. With tunnelling, the conductivity within such a grain is 0.56 W/(m K) along a, 0.56 along b and 0.86 along c. Tunnelling isn't calculated again for the mean values without four-phonon scattering and with one isotope of each element, but is held at 0.48 W/(m K).", "By the fitted force constants, the lowest optical mode at Γ is 40 cm⁻¹, moving the atoms mostly perpendicular to c, with 92% of its kinetic energy on Rb (76% on Rb1 and 15% on Rb2); and the lowest mode of the waves that double the cell, at Z, is 20 cm⁻¹, with 88% of its kinetic energy on Rb (55% on Rb1 and 33% on Rb2) and 12% on Pd. Under 40 cm⁻¹ the fit can be off by tens of cm⁻¹, and can hide a weak instability. A mode can be low because its atoms are heavy, so these shares needn't show which atom is held most loosely.", "At 300 K its phonons are strongly damped. Heat then also shifts their frequencies, which is left out, and can change the value by a third or more. The widths and the four-phonon share may be too high, and the conductivity too low, since the crystal has stiff bonds, with phonons up to 1891 cm⁻¹, and where such bonds swing, as in a molecular ion, this method can overstate four-phonon scattering. Hydrogen's zero-point motion is large, and its effect on the force constants is left out. In our test, r²SCAN gave LiH 1.5 times its measured conductivity, and NaH 3 times a pressed pellet's.", "A separate calculation of its harmonic spectrum, by frozen waves, found no imaginary mode at its own wavevectors."]}, "run_times": {"this_property": ["Drawing of randomly displaced supercells: 1 s on 4 vCPUs (Intel Xeon).", "r²SCAN single point, 70 runs: from 9 s (72 atoms, 4 k-points) to 37 s (90 atoms, 6 k-points) on 16 vCPUs (AMD EPYC), summing to 20 min.", "r²SCAN DFPT permittivity and Born charges with their ground state (18 atoms, 36 k-points, further k-points of its own for the field's response): 11 s on 16 vCPUs (AMD EPYC).", "phono3py and FourPhonon, phonon Boltzmann transport with three-phonon scattering and randomly sampled four-phonon processes, after a fit of force constants to given forces (18 atoms, 441 three-phonon q-points): 2.9 min on 16 vCPUs (Intel Xeon).", "Together these used 6.2 vCPU-hours."]}}